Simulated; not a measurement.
{"formula": "NaLi2RhH6", "space_group": "P-3m1", "property": "orbital make-up of the electronic states", "method": {"name": "r²SCAN, with Löwdin's projections of the states", "program": "our DFT code", "known_error": "In our tests on 61 crystals, our DFT code and VASP agreed within 0.05 eV on a centre and 1 point on a share nine times in ten, but another choice of orbitals often changes a share by 10 to 60% of itself, and typically moves a centre by 0.1 eV, or by 0.3 for an early metal's d and 0.7 for a metal's p."}, "notes": ["Our DFT code projects the states on free atoms' orbitals, made orthogonal by Löwdin's method, and our own script averages over energy, so counts and shares are approximate.", "A shell's centre is the mean energy of the middle 80% of its filled states, over all its element's atoms, and its marks are the means around their 10% and 90% points. Its count includes its share of the bonds, so a formally empty shell has one too.", "Energies are from the valence-band top, and states are counted down to −12 eV. A shell may have gaps between its marks, so its centre is a mean and needn't be a level. Weight in a distant band can pull a mark far out, and the centre too.", "The shares of the highest filled and the lowest empty state are means over any states that are degenerate with them. Those within 0.3 eV can differ, since a flatter band nearby can outweigh that state.", "The rest of the states lies in shells that aren't named, such as most elements' outer s, or in no orbital, as between the atoms. Most metals' empty p shells aren't projected on, so their neighbours' counts and shares take in part of that weight.", "The remaining notes are on the crystal's structure and ground state.", "The gap in r²SCAN is typically 20 to 30% too narrow, by our tests."], "values": {"filled_shells": {"Rh 4d": {"electrons_per_atom": 8.4, "centre_eV": -1.21, "lower_mark_eV": -3.8, "upper_mark_eV": -0.2}, "H 1s": {"electrons_per_atom": 1.3, "centre_eV": -2.13, "lower_mark_eV": -4.5, "upper_mark_eV": -0.4}}, "shares_within_0.3_eV_of_the_valence_band_top_percent": {"Rh 4d": 71, "H 1s": 27, "the rest": 2}, "shares_within_0.3_eV_of_the_conduction_band_bottom_percent": {"H 1s": 41, "Rh 4d": 27, "the rest": 32}, "shares_of_the_highest_filled_state_percent": {"H 1s": 96, "the rest": 4}, "shares_of_the_lowest_empty_state_percent": {"H 1s": 41, "Rh 4d": 29, "the rest": 30}}, "structure": {"cell": {"a": 4.826, "c": 5.748}, "sites": [["Na", "1a", 0, 0, 0], ["Li", "2d", "1/3", "2/3", 0.4475], ["Rh", "1b", 0, 0, 0.5], ["H", "6i", 0.1589, 0.8411, 0.6699]], "relaxed_in": "r²SCAN", "starting_structure": "a calculated one from the Alexandria database"}, "ground_state": {"method": "r²SCAN", "program": "our DFT code", "energy_above_hull_meV_per_atom": 31, "magnetic_order": "none"}, "run_times": {"this_property": ["Our DFT code, r²SCAN single point with density of states (10 atoms, 180 k-points, 1,690-point k-mesh for the density of states): 9 s on 16 vCPUs (Intel Xeon)."]}}